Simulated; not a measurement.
{"formula": "LaNpF6", "space_group": "Imm2", "property": "magnetic ground state among collinear orders", "method": {"name": "r²SCAN", "program": "dft", "known_error": "On compounds of Ce, Yb and the actinides in our tests, it told rightly whether a magnet has a net moment or is an antiferromagnet in 29 of 41, and gave moments to 30 of 43 that have no magnetic order."}, "notes": ["The moments are spins alone, and a site's is that within a sphere whose radius is about 0.4 of its atom's shortest bond.", "The values with spin–orbit coupling rest on a further run, with no atom moved and the spins started along c. All the others leave it out. A small change in an actinide's spin doesn't show that the coupling matters little.", "A partly filled 5f shell has several states in r²SCAN, and a calculation can end in one that is up to 0.1 eV per atom above the lowest, with another gap and another ranking of the magnetic orders. An order of the 5f electrons can distort a crystal far more here than it really does: in our tests it strained a cubic one by 3.5%.", "The moments on neptunium are the spins alone, without the orbital moment, which opposes the spin and is usually as large or larger. The real moments on neptunium, and their order, may be quite different, or they may vanish.", "r²SCAN puts the filled 5f levels of neptunium too high and the empty ones too low, so the real gap may be much wider than r²SCAN's, as it was by 1.5 to 2 eV in our tests of three dioxides.", "With spin–orbit coupling a gap in r²SCAN is usually too narrow, so it needn't be nearer the real one than the gap without."], "caution": "Some of these results are doubtful; see the notes after them.", "values": {"magnetic_order": "ferromagnetic", "kind_of_order_is_decided_in_this_method": false, "net_moment_μB_per_formula_unit": 4.0, "magnetisation_T": 0.43, "site_moments_μB": {"Np": 3.51}, "with_spin_orbit": {"sizes_of_spin_moments_μB": {"Np": 3.39}, "net_spin_moment_μB_per_formula_unit": 3.89}, "without_it_on_the_same_k_points": {"sizes_of_spin_moments_μB": {"Np": 3.51}, "net_spin_moment_μB_per_formula_unit": 4.0}, "list_of_orders_from_another_structure_or_filling": [{"order": "spins opposed in none of the Np–Np pairs at 4.10 Å and half at 7.30 Å", "energy_meV_per_magnetic_atom": -113}, {"order": "spins opposed in half of the Np–Np pairs at 4.10 Å and half at 7.30 Å", "energy_meV_per_magnetic_atom": -113}, {"order": "spins opposed in none of the Np–Np pairs at 4.10 Å and all at 7.30 Å", "energy_meV_per_magnetic_atom": 0.0}, {"order": "parallel spins", "energy_meV_per_magnetic_atom": 0}, {"order": "spins opposed in all of the Np–Np pairs at 4.10 Å and none at 7.30 Å", "energy_meV_per_magnetic_atom": 1.1}]}, "structure": {"cell": {"a": 4.104, "b": 14.636, "c": 7.21}, "sites": [["La", "2a", 0, 0, 0], ["La", "2b", 0, 0.5, 0.002], ["Np", "4d", 0, 0.2457, 0.3424], ["F", "2a", 0, 0, 0.674], ["F", "2b", 0, 0.5, 0.6665], ["F", "4d", 0, 0.0825, 0.3473], ["F", "4d", 0, 0.1653, 0.0327], ["F", "4d", 0, 0.2248, 0.6754], ["F", "4d", 0, 0.3327, 0.971], ["F", "4d", 0, 0.4117, 0.3321]], "relaxed_in": "r²SCAN", "starting_structure": "a calculated one, made by putting other elements into a structure from the Materials Project or the Crystallography Open Database and relaxing it with the learned potential PET-OMat"}, "ground_state": {"method": "r²SCAN", "program": "dft", "energy_above_hull_meV_per_atom": 25}, "notes_on_the_results": {"notes": ["By their coarse meshes of k-points, the list's energies can be several meV off.", "The crystal's relaxation began in space group Amm2 with 8 atoms in the primitive cell, and didn't keep that symmetry.", "The magnetic order is undecided, since an order that lay near or below parallel spins in rougher runs has no final run on this structure. The values are for the lowest that has one.", "This is the lowest state found from ten collinear starts. The list's distances and energies, per Np, are from rougher runs with fewer k-points, on the structure to which parallel spins first relaxed. With the two compared states relaxed and with the full k-points, the best other state (spins opposed in half of the pairs at 4.10 Å and half at 7.30 Å) lies 0.6 meV per Np higher. The list leaves out further states, from +0.4 up.", "Parallel spins gain 176 meV per Np by a distortion that changes the crystal's symmetry, to which an opposed order led. Much of that gain may come from another filling of the f orbitals, and not from the atoms' moves.", "Another order, which lay level with parallel spins in the rougher runs, has no final run on this state's structure. So their lead may be smaller.", "The list is from before parallel spins gained 176 meV per Np, so its differences hold much of that gain, and aren't couplings of the spins."]}}